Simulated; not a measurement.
{"formula": "C13H8CuN4O6", "space_group": "P-1", "property": "band gap", "method": {"name": "HSE06, without phonons or spin–orbit coupling", "program": "dft", "known_error": "In our tests on nine magnetic oxides of copper, HSE06's gap was always wider than the measured one, by 1.4 eV on average."}, "notes": ["The least direct gap is taken within one spin.", "Coordinates of k are in the reciprocal axes of the conventional cell.", "The remaining notes are on the crystal's structure and ground state.", "r²SCAN binds monovalent Cu in oxides too weakly against divalent Cu and the metal, by about 0.1 eV for each Cu atom in our test against measurement. So it makes Cu₂O unstable against CuO and Cu, though the real one is stable.", "r²SCAN+rVV10 can choose the wrong magnetic order, or give one to a crystal that really has none."], "caution": "The crystal's structure or ground state is in some doubt; see the notes after the results.", "values": {"band_gap_eV": 2.15, "gap_type": "between opposite spins", "valence_top_at": "zone-boundary point k = (0, 0.5, −0.5)", "conduction_bottom_at": "zone-boundary point k = (−0.5, 0.5, 0.5)", "least_direct_gap_eV": 2.26, "least_direct_gap_at": "zone-boundary point k = (0, 0.5, −0.5)", "sizes_of_the_largest_moments_within_atomic_spheres_μB": {"Cu": 0.75}}, "structure": {"cell": {"a": 6.55, "b": 9.272, "c": 11.727, "alpha": 106.52, "beta": 98.76, "gamma": 109.25}, "sites": [["Cu", "2i", 0.2079, 0.1637, 0.3693], ["C", "2i", 0.2283, 0.3955, 0.7284], ["C", "2i", 0.2292, 0.3217, 0.5998], ["C", "2i", 0.2438, 0.274, 0.1572], ["C", "2i", 0.238, 0.5643, 0.7407], ["C", "2i", 0.2444, 0.4362, 0.5386], ["C", "2i", 0.2613, 0.2511, 0.0372], ["C", "2i", 0.2632, 0.0241, 0.1378], ["C", "2i", 0.2695, 0.8668, 0.3851], ["C", "2i", 0.2683, 0.9095, 0.2008], ["C", "2i", 0.2696, 1.0002, 0.0158], ["C", "2i", 0.262, 0.5901, 0.6229], ["C", "2i", 0.2799, 0.7582, 0.1485], ["C", "2i", 0.287, 0.718, 0.3314], ["O", "2i", 0.1596, 0.9559, 0.7001], ["O", "2i", 0.2194, 0.3368, 0.8095], ["O", "2i", 0.2171, 0.1801, 0.5414], ["O", "2i", 0.2311, 0.6646, 0.8326], ["O", "2i", 0.2424, 0.3957, 0.425], ["O", "2i", 0.2941, 0.7194, 0.6032], ["N", "2i", 0.2461, 0.1612, 0.206], ["N", "2i", 0.2596, 0.9602, 0.319], ["N", "2i", 0.2698, 0.1132, 0.9665], ["N", "2i", 0.2889, 0.663, 0.2138], ["H", "2i", 0.2152, 0.0271, 0.7871], ["H", "2i", 0.2239, 0.8727, 0.6883], ["H", "2i", 0.2271, 0.3822, 0.2133], ["H", "2i", 0.2647, 0.343, -0.0033], ["H", "2i", 0.2595, 0.9097, 0.4795], ["H", "2i", 0.2706, 0.8873, 0.9558], ["H", "2i", 0.2802, 0.7124, 0.0522], ["H", "2i", 0.2955, 0.642, 0.3857]], "relaxed_in": "r²SCAN+rVV10", "starting_structure": "a measured one from the Crystallography Open Database"}, "ground_state": {"method": "r²SCAN+rVV10", "program": "dft", "energy_above_hull_meV_per_atom": 290, "band_gap_eV": 1.33, "magnetic_order": "ferromagnetic", "kind_of_order_is_decided_in_this_method": false}, "notes_on_the_results": {"notes": ["The valence top is in the minority spin, and the conduction bottom in the other.", "The remaining notes are on the crystal's structure and ground state.", "Its volume ends 5% smaller than in the measured structure from which it began. The calculation leaves out thermal and zero-point expansion.", "The magnetic order is undecided, since the lowest states are too close to rank with confidence."]}, "run_times": {"this_property": ["HSE06 single point with band energies (64 atoms, 18 k-points, bands at 10 k-points, spin-polarised): 1.8 min on 32 vCPUs (Intel Xeon)."]}}